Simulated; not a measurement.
{"material": "amorphous SiO₂/largely crystalline HfO₂ with an oxide layer of 75% La and 25% Li", "family": "dipole layers between amorphous silica and largely crystalline hafnia", "design": {"dopant": "La", "codopant": "Li", "share": 25}, "added_cations_1e14_per_cm2": {"La": 5.44, "Li": 1.81}, "method": "Learned potentials made this structure. NEP89 quenched the two films, and PET-MAD relaxed them, and then, with every mass set to 25 u, melted the middle of the stack at 5000 K, held it at 3200 K for 4.5 ps, cooled it to 1400 K in 9 ps and then to 100 K, and relaxed it. r²SCAN at 500 eV (PAW, Γ point, dipole correction) then relaxed it for up to 12 steps, towards 0.12 eV/Å. Atoms tagged 0 stayed where the potentials put them, and those tagged 2 moved as one body. The undoped stacks' and crystalline oxides' values were calculated beforehand in the DFT code, with the same PAW files. A threshold shift is the vacuum step of a blank, which is the same stack with a layer of HfO₂, less this stack's.", "check_against_measurements": "This method missed its check: for six elements, differences between mean shifts were 0.32 V off, where 0.25 was allowed and predicting no change gives 0.44. That supports a large change's direction, and not its size. The other quantities are unchecked. No measured shift was compared for Li.", "limits": "There is no silicon channel, gate metal or fixed charge, and the layer was put at the interface by hand. The potentials have no explicit long-range electrostatics. PET-MAD's energies favour large dipoles more than r²SCAN's do, so it probably exaggerates differences between layers. The slab's free faces can set its gap. The melt's height is fixed by an assumed volume for each oxide, which the added thickness mostly repeats.", "note": "This is one small glass. Its step scatters from glass to glass by 0.6 to 1.2 V, depending on the layer, so only the mean of many is a prediction. A state's shares are as the DFT code divides it among the atoms, and another division would give other shares.", "zero_of_the_shifts": "The blank only adds HfO₂ to HfO₂, which should shift nothing, yet its vacuum step lies 0.26 ± 0.05 V from that of the stack with no layer, for an unknown cause. So the zero of these shifts is unsure by about that much, and those from the blank were mostly more negative than the measured ones.", "threshold_shift_of_all_cells_V": {"mean": -0.738, "standard_error": 0.068, "cells": 127, "mean_from_the_stack_with_no_layer": -0.471}, "r2SCAN": {"vacuum_step_hafnia_less_silica_eV": -0.353, "slab_gap_eV": 4.019, "highest_filled_state_shares": {"O": 0.94, "Si": 0.0, "Hf": 0.06, "La": 0.0, "Li": 0.0}, "lowest_empty_state_shares": {"O": 0.54, "Si": 0.17, "Hf": 0.04, "La": 0.24, "Li": 0.01}, "threshold_shift_V": -1.574, "largest_force_left_eV_per_angstrom": 0.08, "dopants": {"La": {"effective_coordination_number": 5.2, "oxygen_bond_angstrom": 2.425, "share_of_its_oxygens_on_Si": 0.52, "share_of_its_oxygens_on_Hf": 0.59}, "Li": {"effective_coordination_number": 3.58, "oxygen_bond_angstrom": 2.054, "share_of_its_oxygens_on_Si": 0.56, "share_of_its_oxygens_on_Hf": 0.78}}, "Si_O_Si_bridges": 40, "oxygens_on_one_Si": 16, "O_O_bonds": 0}, "structure_from_the_learned_potentials": {"cell_angstrom": [10.5, 10.5, 29.0], "elements": "O O O O Si O O Si Si Si O O Si O O O O Si Si O O O O O Si Si O Si O O O O O Si Si Si O Si Si Si Si O O O O O O Si O O O O O O O O O O Si Si Si O O Si O O Si O O O Si O O O O O Hf O O Hf O O O O Hf O O O O O O O Hf O Hf O Hf O O Hf O O Hf Hf Hf Hf O Hf Hf O O Hf O O Hf O O O O O O Hf Hf O Hf O O O O O Hf Hf Hf O O Hf O Hf O O Hf O O O La O O O La O Li O Li O La O O La O La O La", "tags": "101101000001100010010001011001010111111110001101100101011110111010010001211112222122122111112211122211121112211212122121211121121212222212211222111111111111111111", "positions_angstrom": [[0.75, 6.669, 12.08], [8.428, 9.501, 7.442], [1.254, 2.634, 9.606], [9.832, 4.522, 16.173], [6.46, 1.243, 5.966], [8.124, 7.119, 13.547], [7.334, 5.438, 5.683], [0.918, 10.482, 6.48], [5.293, 10.36, 8.211], [8.407, 6.592, 6.141], [3.147, 2.494, 6.049], [1.101, 8.038, 16.626], [8.304, 9.351, 10.9], [2.041, 4.934, 6.019], [6.105, 4.55, 7.933], [6.341, 0.931, 7.558], [4.679, 10.162, 9.713], [0.314, 2.493, 8.293], [7.405, 8.448, 8.138], [2.561, 8.43, 9.415], [0.814, 1.424, 7.203], [8.409, 8.034, 5.311], [5.873, 8.886, 7.749], [4.782, 5.158, 10.225], [0.693, 5.272, 6.887], [3.172, 9.708, 10.275], [5.276, 0.931, 11.944], [3.574, 0.929, 6.094], [9.287, 2.164, 8.686], [5.131, 2.647, 9.682], [3.861, 0.274, 7.57], [3.54, 0.67, 13.826], [2.281, 0.068, 5.582], [1.224, 7.949, 8.555], [4.454, 10.261, 12.83], [8.151, 5.888, 12.483], [5.532, 3.418, 12.083], [10.144, 7.179, 11.03], [8.857, 1.52, 10.118], [2.272, 6.988, 16.225], [7.741, 9.023, 16.404], [7.872, 6.982, 7.634], [10.147, 10.115, 5.532], [5.003, 0.852, 5.296], [7.708, 10.13, 12.172], [10.5, 7.754, 9.572], [0.218, 3.897, 7.552], [5.866, 2.166, 11.076], [2.009, 0.36, 10.48], [9.927, 5.966, 6.116], [1.153, 6.205, 8.115], [6.54, 5.802, 12.138], [7.592, 0.254, 5.306], [9.512, 8.544, 11.661], [3.555, 4.084, 8.06], [8.835, 10.452, 9.848], [3.575, 9.325, 11.803], [7.447, 2.079, 10.689], [1.216, 1.724, 10.968], [6.264, 4.364, 6.301], [5.187, 4.984, 11.794], [10.059, 1.635, 11.254], [8.903, 6.124, 11.044], [4.898, 4.13, 8.973], [8.93, 4.66, 13.175], [6.743, 2.852, 5.851], [3.355, 4.049, 6.434], [1.771, 2.429, 12.296], [0.94, 9.397, 7.684], [4.732, 4.597, 5.746], [8.635, 9.6, 5.833], [7.463, 8.446, 9.805], [4.506, 9.575, 21.889], [8.203, 9.699, 17.826], [6.009, 8.116, 19.531], [5.847, 3.107, 18.599], [4.436, 1.172, 18.301], [7.275, 0.829, 23.648], [1.977, 9.574, 21.682], [0.735, 2.576, 23.271], [7.274, 7.831, 23.66], [9.045, 2.587, 18.342], [7.274, 4.324, 23.654], [4.831, 4.33, 23.697], [4.451, 7.807, 18.24], [4.831, 7.824, 23.699], [4.51, 2.578, 21.883], [8.529, 7.851, 19.862], [8.578, 0.766, 20.138], [8.246, 4.429, 20.047], [7.87, 5.621, 17.837], [3.263, 0.99, 19.976], [5.98, 2.576, 23.277], [9.753, 9.575, 21.891], [8.583, 0.594, 13.728], [2.523, 1.874, 17.454], [7.456, 2.47, 19.598], [4.833, 0.828, 23.699], [7.226, 6.084, 21.699], [5.978, 9.575, 23.28], [3.784, 7.6, 16.175], [3.127, 7.46, 19.679], [8.49, 3.663, 14.902], [0.729, 6.076, 23.273], [9.63, 4.527, 18.118], [10.09, 8.243, 18.11], [5.322, 9.292, 13.762], [3.392, 7.826, 22.168], [5.974, 6.077, 23.28], [7.283, 2.925, 16.361], [10.406, 10.072, 13.947], [8.639, 7.828, 22.182], [1.055, 3.934, 18.55], [7.224, 9.577, 21.695], [7.112, 6.306, 19.569], [4.509, 6.078, 21.88], [10.087, 4.33, 23.702], [4.252, 9.721, 17.963], [2.028, 7.829, 23.646], [5.444, 5.946, 18.413], [9.755, 6.079, 21.887], [6.156, 4.493, 17.09], [7.31, 9.686, 19.654], [0.408, 9.838, 18.706], [3.395, 4.327, 22.165], [0.071, 6.379, 18.833], [1.941, 3.409, 15.028], [1.981, 2.578, 21.682], [5.055, 1.104, 16.36], [2.028, 4.323, 23.639], [1.997, 5.777, 19.56], [3.396, 0.826, 22.166], [8.642, 4.328, 22.18], [10.088, 0.827, 23.7], [9.757, 2.58, 21.888], [0.733, 9.574, 23.272], [3.213, 4.414, 20.085], [8.645, 0.827, 22.177], [2.028, 0.824, 23.636], [6.635, 5.024, 15.128], [2.411, 3.78, 16.898], [1.978, 6.082, 21.687], [10.086, 7.824, 23.704], [7.23, 2.582, 21.693], [5.689, 7.082, 14.364], [9.744, 2.024, 14.77], [6.158, 0.754, 19.362], [7.832, 10.234, 15.33], [1.447, 1.148, 14.691], [2.451, 5.864, 17.429], [4.883, 9.758, 15.994], [6.312, 8.306, 16.41], [8.338, 1.407, 16.88], [4.325, 3.997, 16.389], [1.798, 4.75, 13.082], [4.073, 5.459, 12.843], [7.391, 2.194, 13.761], [5.25, 2.401, 14.662], [1.805, 6.368, 14.802], [10.289, 7.824, 14.265], [9.012, 8.008, 16.277], [1.098, 1.403, 19.488]]}, "structure_after_r2SCAN": {"cell_angstrom": [10.5, 10.5, 29.0], "elements": "O O O O Si O O Si Si Si O O Si O O O O Si Si O O O O O Si Si O Si O O O O O Si Si Si O Si Si Si Si O O O O O O Si O O O O O O O O O O Si Si Si O O Si O O Si O O O Si O O O O O Hf O O Hf O O O O Hf O O O O O O O Hf O Hf O Hf O O Hf O O Hf Hf Hf Hf O Hf Hf O O Hf O O Hf O O O O O O Hf Hf O Hf O O O O O Hf Hf Hf O O Hf O Hf O O Hf O O O La O O O La O Li O Li O La O O La O La O La", "tags": "101101000001100010010001011001010111111110001101100101011110111010010001211112222122122111112211122211121112211212122121211121121212222212211222111111111111111111", "positions_angstrom": [[0.77, 6.649, 11.92], [8.428, 9.501, 7.442], [1.247, 2.623, 9.604], [9.928, 4.629, 16.022], [6.46, 1.243, 5.966], [8.195, 7.133, 13.43], [7.334, 5.438, 5.683], [0.918, 10.482, 6.48], [5.293, 10.36, 8.211], [8.407, 6.592, 6.141], [3.147, 2.494, 6.049], [1.198, 8.138, 16.434], [8.332, 9.361, 10.864], [2.041, 4.934, 6.019], [6.105, 4.55, 7.933], [6.341, 0.931, 7.558], [4.664, 10.147, 9.7], [0.314, 2.493, 8.293], [7.405, 8.448, 8.138], [2.551, 8.409, 9.414], [0.814, 1.424, 7.203], [8.409, 8.034, 5.311], [5.873, 8.886, 7.749], [4.769, 5.177, 10.198], [0.693, 5.272, 6.887], [3.159, 9.698, 10.264], [5.284, 0.941, 11.884], [3.574, 0.929, 6.094], [9.287, 2.164, 8.686], [5.124, 2.643, 9.65], [3.861, 0.274, 7.57], [3.602, 0.684, 13.804], [2.281, 0.068, 5.582], [1.224, 7.95, 8.534], [4.48, 10.278, 12.786], [8.193, 5.901, 12.379], [5.57, 3.435, 12.021], [10.135, 7.183, 10.922], [8.863, 1.5, 10.1], [2.369, 7.084, 16.046], [7.847, 9.109, 16.237], [7.872, 6.982, 7.634], [10.147, 10.115, 5.532], [5.003, 0.852, 5.296], [7.752, 10.167, 12.113], [10.44, 7.789, 9.468], [0.218, 3.897, 7.552], [5.881, 2.17, 11.033], [1.981, 0.335, 10.448], [9.927, 5.966, 6.116], [1.153, 6.205, 8.115], [6.581, 5.814, 12.048], [7.592, 0.254, 5.306], [9.556, 8.552, 11.598], [3.555, 4.084, 8.06], [8.878, 10.44, 9.796], [3.561, 9.336, 11.794], [7.448, 2.068, 10.63], [1.211, 1.701, 10.959], [6.264, 4.364, 6.301], [5.222, 5.0, 11.751], [10.05, 1.61, 11.262], [8.888, 6.15, 10.914], [4.898, 4.13, 8.973], [9.002, 4.674, 13.028], [6.743, 2.852, 5.851], [3.355, 4.049, 6.434], [1.794, 2.423, 12.255], [0.94, 9.397, 7.684], [4.732, 4.597, 5.746], [8.635, 9.6, 5.833], [7.456, 8.462, 9.796], [4.616, 9.654, 21.705], [8.325, 9.793, 17.648], [6.119, 8.21, 19.341], [5.976, 3.218, 18.482], [4.531, 1.23, 18.162], [7.385, 0.907, 23.465], [2.088, 9.652, 21.499], [0.845, 2.654, 23.087], [7.385, 7.91, 23.476], [9.205, 2.666, 18.176], [7.385, 4.402, 23.471], [4.942, 4.408, 23.513], [4.55, 7.886, 18.082], [4.942, 7.902, 23.516], [4.621, 2.656, 21.7], [8.64, 7.934, 19.678], [8.702, 0.837, 19.957], [8.388, 4.507, 19.866], [7.978, 5.703, 17.686], [3.348, 1.07, 19.808], [6.09, 2.654, 23.094], [9.864, 9.653, 21.708], [8.725, 0.698, 13.589], [2.601, 1.943, 17.276], [7.597, 2.549, 19.418], [4.943, 0.906, 23.516], [7.336, 6.162, 21.516], [6.089, 9.654, 23.097], [3.879, 7.695, 15.993], [3.249, 7.543, 19.534], [8.577, 3.729, 14.794], [0.84, 6.154, 23.09], [9.749, 4.626, 17.967], [10.192, 8.333, 17.931], [5.394, 9.319, 13.666], [3.502, 7.904, 21.984], [6.085, 6.155, 23.097], [7.39, 2.977, 16.244], [10.531, 10.159, 13.819], [8.749, 7.906, 21.998], [1.17, 4.033, 18.404], [7.335, 9.656, 21.512], [7.217, 6.405, 19.401], [4.619, 6.156, 21.697], [10.198, 4.408, 23.518], [4.334, 9.797, 17.812], [2.138, 7.907, 23.463], [5.547, 6.043, 18.234], [9.865, 6.158, 21.704], [6.273, 4.563, 16.97], [7.418, 9.773, 19.473], [0.518, 9.919, 18.517], [3.505, 4.405, 21.982], [0.191, 6.478, 18.658], [2.061, 3.478, 14.922], [2.092, 2.657, 21.499], [5.188, 1.156, 16.242], [2.139, 4.401, 23.456], [2.105, 5.872, 19.404], [3.507, 0.904, 21.982], [8.753, 4.406, 21.996], [10.198, 0.906, 23.516], [9.868, 2.658, 21.704], [0.844, 9.652, 23.089], [3.334, 4.503, 19.885], [8.756, 0.905, 21.994], [2.138, 0.902, 23.453], [6.741, 5.055, 14.993], [2.536, 3.873, 16.777], [2.089, 6.161, 21.503], [10.196, 7.902, 23.52], [7.341, 2.66, 21.51], [5.781, 7.126, 14.264], [9.837, 2.09, 14.71], [6.275, 0.841, 19.176], [7.948, 10.316, 15.164], [1.541, 1.186, 14.737], [2.555, 5.97, 17.253], [4.97, 9.822, 15.841], [6.414, 8.4, 16.271], [8.481, 1.459, 16.707], [4.441, 4.053, 16.279], [1.833, 4.774, 12.975], [4.126, 5.467, 12.813], [7.495, 2.268, 13.631], [5.352, 2.464, 14.56], [1.886, 6.457, 14.632], [10.381, 7.903, 14.107], [9.101, 8.076, 16.105], [1.161, 1.494, 19.34]]}, "run_times": ["melt and quench of 2 cells with the learned potential PET-MAD, 64 runs (162 atoms): 2,010 to 5,324 s each on 4 vCPUs (AMD EPYC, Intel Xeon).", "r²SCAN relaxation, 127 runs (162 atoms): 122 to 1,111 s each on 16 vCPUs (AMD EPYC, Intel Xeon).", "HSE06 single point, 4 runs (162 atoms): 418 to 564 s each on 16 vCPUs (AMD EPYC)."]}